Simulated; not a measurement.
{"step": "Al(CH3)I2* → Al(CH3)I* + I*", "face": "θ-CuAl₂(101)", "about": "Part of a network of reactions for the thermal atomic layer deposition of CuAl2 on itself. The slab was cut from the crystal at rev-vdW-DF2's lattice (a = 6.044, c = 4.870 Å), and is 6.3 Å thick, with its lowest 42% of atoms held and Al and Cu outermost. In rev-vdW-DF2 its surface energy is 20% above that of the lowest face that was tried, (001), at chemical potentials midway between those of the film's equilibria with its two neighbouring solids. In rev-vdW-DF2's tests of this slab with Cl, CO and an adatom, a finer k-mesh than the energies' moved an energy of adsorption by up to 0.03 eV (2.5%), a wider cell (where the site was the same) by 0.01 eV (1.1%), and more held layers by 0.11 eV (10.4%), where the percentages are of those energies' mean size. By rev-vdW-DF2's static energies this ending would take up more Al even at the film's Al-poor limit, so a lone fragment here binds to a face that would probably be partly covered. The film is taken to be this form of the crystal, though it may grow in another, or be amorphous.", "method": "Plane-wave PAW DFT in our DFT code. rev-vdW-DF2 made the structures and vibrations, from starts that learned potentials proposed, and r²SCAN+rVV10, optB88-vdW and RPBE are single points on those structures. optB88-vdW is close kin to rev-vdW-DF2, so their agreement shows little, and RPBE has no dispersion, so it binds large fragments too weakly. A star marks what is adsorbed. Each fragment is alone in its cell on a clean face, where a film that grows is crowded and rough. Energies are electronic, with no zero-point energy unless they say so. The slab is Al48Cu24, with its lowest 30 atoms held, in a cell of 1.41 nm² by 25 Å, with a dipole correction. Its k-mesh is 2×2 shifted for structures and 3×3 shifted for energies, which are extrapolated from a Gaussian smearing of 0.2 eV. Each energy had a search for lower electronic states. rev-vdW-DF2's also tested for a magnet, and the other methods have spin only where it found one. Wavenumbers are with the slab held still, so by the reduced mass the stretch of a bond to one of its atoms is too low, by up to about half where that atom is much the lighter. Reactants and products are each at their lowest found, and apart, from runs that aren't among those timed here. Free molecules and solids were relaxed in rev-vdW-DF2 too, in cells and meshes of their own, and each method has one cutoff for them and the slab. Atoms count as bonded within 1.22 times the sum of their covalent radii plus 0.1 Å, and hollows of different stacking aren't told apart.", "search": "The learned potential PET-MAD began 18 scans and 40 guesses with the bonds half made, and refined the lowest, which it also tried at 24 other places. Another learned potential climbed from 32 copies of the lowest tops. DFT tried 4 of the lowest paths, and a lower one may exist. Moves between sites and conformers are taken to be faster than the step. One calculator jumped between all these structures, which is the likely cause of any warning on its trajectory's energy.", "known_errors": ["Against 15 barriers of small molecules on Ru, Rh, Ir and NiAl, derived from measurements (three are those of functionals that match molecular beams, one of them RPBE), the mean absolute error was 0.41 eV (46% of the mean size) in rev-vdW-DF2, 0.50 (55%) in r²SCAN+rVV10, 0.35 (39%) in optB88-vdW and 0.16 (18%) in RPBE. On average rev-vdW-DF2 put the 7 from the gas 0.56 eV (77%) too low, the 5 splittings on the surface 0.29 eV (31%) too low and the 3 recombinations 0.28 eV (22%) too high. In rev-vdW-DF2, 29 differences between them of over 0.2 eV (0.87 on average) were 58% off, and 86% had the right sign. So rev-vdW-DF2 missed our pass mark (0.2 eV and 25%, with differences under 50% off and 85% right in sign). RPBE met it. Trends between faces are barely tested. No measured case had a halogen, a precursor or a large ligand, or was on Mo or a silicide.", "In all 26 whole reactions that were checked against tabulated enthalpies (of metal halides, carbonyls and RuO₄), all four methods put the way from the gaseous precursor to the film too far uphill, by a mean 1.6 to 1.9 eV a molecule (47% to 57% of the mean size). Their spread doesn't show this error, and how it's shared among the steps is unknown.", "A random 162 steps were searched again on PET-MAD alone, about three times as hard and from another seed. In rev-vdW-DF2 its top was over 0.1 eV lower (about 14% of a typical barrier) in 24, and that much higher in 11. Only 10 of the lower ones were converged saddles that lead to the products, and those were at most 0.5 eV lower.", "As a test of the program alone, VASP made r²SCAN+rVV10 single points on the same structures for 1099 steps of smaller fragments without spin. Its barriers differed from our DFT code's by a mean 0.004 eV (0.6% of their mean size), and by at most 0.03."], "outcome": "The top is a saddle that was converged on DFT's forces, with a negative curvature along its mode. DFT relaxations from its two sides gave the structures before and after it. Those could stop at 0.05 eV/Å, so either may be a shelf and no true minimum. The saddle's mode hardly changes the reacting Al–I distance, so it's mainly another motion, such as a turn, a slide or an approach to the slab.", "top_above_the_reactants_eV": {"rev-vdW-DF2": 0.0, "r²SCAN+rVV10": 0.0, "optB88-vdW": 0.0, "RPBE": 0.01, "range": "0.01 eV, of values near zero (0.00 eV without RPBE)"}, "top_above_the_free_molecule_eV": {"rev-vdW-DF2": -1.68, "r²SCAN+rVV10": -1.87, "optB88-vdW": -1.71, "RPBE": -0.72, "range": "1.15 eV, 77% of their mean size (0.19 eV without RPBE)", "signs": "agree"}, "reaction_energy_eV": {"r²SCAN+rVV10": -0.25, "optB88-vdW": -0.12, "RPBE": -0.19, "signs": "agree"}, "rates": {"about": "By transition-state theory, at kT/h over the highest in free energy of the top and the two sides, with no tunnelling, diffusion or count of equivalent paths. Where two fragments meet, a constant is per site, and is to be multiplied by both coverages. The adsorbate's atoms vibrate harmonically on a rigid slab, with imaginary modes and those under 50 cm⁻¹ raised to that, which understates the entropy of what is loosely bound.", "°C": [200, 300, 400], "forward": {"rev-vdW-DF2_zero_point_change_to_the_top_eV": 0.0, "rev-vdW-DF2_prefactor_over_the_top_at_300_°C_per_s": "1.5e+12", "log10_rate_constant_per_s": {"rev-vdW-DF2": [12.2, 12.2, 12.2], "r²SCAN+rVV10": [12.2, 12.2, 12.2], "optB88-vdW": [12.2, 12.2, 12.2], "RPBE": [12.1, 12.1, 12.1], "range": [0.1, 0.1, 0.1], "range_without_RPBE": [0.0, 0.0, 0.0]}}, "backward": {"rev-vdW-DF2_zero_point_change_to_the_top_eV": 0.0, "rev-vdW-DF2_prefactor_over_the_top_at_300_°C_per_s": "7.8e+11", "log10_rate_constant_per_s": {"rev-vdW-DF2": [10.3, 10.5, 10.7], "r²SCAN+rVV10": [9.2, 9.7, 10.0], "optB88-vdW": [10.6, 10.8, 11.0], "RPBE": [9.8, 10.2, 10.4], "range": [1.4, 1.1, 1.0], "range_without_RPBE": [1.4, 1.1, 1.0]}}, "from_the_gas": {"about": "Of an ideal gas that is trapped at every collision, and then either leaves or takes this step, on 15 sites a nm².", "collisions_per_site_and_s_at_10_Pa": [4700.0, 4300.0, 3900.0], "log10_chance_per_collision": {"rev-vdW-DF2": [0.0, 0.0, 0.0], "r²SCAN+rVV10": [0.0, 0.0, 0.0], "optB88-vdW": [0.0, 0.0, 0.0], "RPBE": [0.0, -0.1, -0.4], "range": [0.0, 0.1, 0.4], "range_without_RPBE": [0.0, 0.0, 0.0]}}}, "in_rev-vdW-DF2": {"apart": {"Al(CH3)I2*": "Al to 1 Al and 1 Cu; I to 1 Al (×2)", "Al(CH3)I*": "Al to 1 Al and 1 Cu; I to 1 Al", "I*": "I to 1 Al and 1 Cu"}, "along_the_path": {"before": {"eV_against_the_top_on_the_structures_mesh": 0.0, "parting_Al1–I7_Å": 2.83, "bonded": "Al to 1 Al and 1 Cu; I to 1 Al (×2)"}, "top": {"eV_against_the_top_on_the_structures_mesh": 0.0, "parting_Al1–I7_Å": 2.87, "bonded": "Al to 1 Al and 1 Cu; I to 1 Al"}, "after": {"eV_against_the_top_on_the_structures_mesh": -0.14, "parting_Al1–I7_Å": 4.14, "bonded": "Al to 1 Al and 1 Cu; I to 1 Al and 1 Cu"}}, "at_the_top": {"bonds_to_the_slab_Å": {"Al1–Cu(s)": [2.38], "Al1–Al(s)": [3.11], "I7–Al(s)": [2.69]}, "own_bonds_Å": {"Al1–C2": 1.96, "C2–H3": 1.1, "C2–H4": 1.1, "C2–H5": 1.1, "Al1–I6": 2.64, "Al1–I7": 2.87}, "bader_charges_e": {"Al1": 1.94, "C2": -0.71, "H3": 0.0, "H4": 0.01, "H5": 0.0, "I6": -0.69, "I7": -0.7}, "work_function_eV": {"clean": 4.6, "with_it": 4.7}, "d_band_centre_of_the_bonded_atoms_when_clean_eV": -3.3, "largest_move_of_a_slab_atom_Å": 0.18, "wavenumbers_cm-1": "3 17 28 40 51 85 104 110 135 148 208 264 618 650 655 1165 1391 1393 2924 3002 3015", "structure_Å": "Al1 0.00 0.00 1.99; C2 -1.29 -0.83 3.21; H3 -1.43 -1.89 2.96; H4 -0.96 -0.76 4.25; H5 -2.27 -0.33 3.11; I6 0.62 2.47 2.69; I7 2.34 -1.57 2.52; Cu(s) -0.01 -0.07 -0.39; Al(s) -1.25 2.06 0.03; Al(s) 1.74 -1.72 -0.10"}}, "notes": ["No barrier was sought between the gas and its adsorbed state."], "doubts": ["Some of these results are doubtful; see the notes after them."], "notes_on_the_results": {"doubts": ["On a rigid slab the saddle has no imaginary mode, so its lowest one is left out of the rates."]}, "run_times": ["a search for a fragment's poses with the learned potential PET-MAD (79 atoms): 631 s on 16 vCPUs (AMD EPYC).", "a search for a step's saddles with the learned potential PET-MAD (79 atoms): 683 s on 16 vCPUs (Intel Xeon).", "rev-vdW-DF2 search for a saddle and its ends in our DFT code, with the learned potential PET-MAD choosing the steps, 2 runs (79 atoms): 147 to 675 s each on 16 vCPUs (AMD EPYC).", "rev-vdW-DF2 relaxation of a slab in our DFT code (72 atoms): 53 s on 16 vCPUs (Intel Xeon).", "rev-vdW-DF2 single point on a slab in our DFT code, with a search for lower electronic states, 3 runs (72 to 79 atoms): 18 to 540 s each on 16 vCPUs (AMD EPYC, Intel Xeon).", "r²SCAN+rVV10 single point on a slab in our DFT code, with a search for lower electronic states, 2 runs (72 to 79 atoms): 152 to 322 s each on 16 vCPUs (AMD EPYC, Intel Xeon).", "optB88-vdW single point on a slab in our DFT code, with a search for lower electronic states, 2 runs (72 to 79 atoms): 32 to 137 s each on 16 vCPUs (Intel Xeon).", "RPBE single point on a slab in our DFT code, with a search for lower electronic states, 2 runs (72 to 79 atoms): 27 to 34 s each on 16 vCPUs (AMD EPYC).", "searches for saddles and their ends with a learned potential, and not DFT (79 atoms): 21 s on one shared H100.", "rev-vdW-DF2 force constants of an adsorbate by finite differences in our DFT code, 2 runs (79 atoms): 406 to 425 s each on 16 vCPUs (AMD EPYC, Intel Xeon)."]}